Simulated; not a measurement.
{"formula": "MgZn2MnO4", "space_group": "I-42m", "property": "magnetic ground state among collinear orders", "method": {"name": "r²SCAN+U (U = 1.7 eV on Mn)", "program": "dft", "known_error": "On oxides and halides with a U in our tests, it told rightly whether a magnet has a net moment or is an antiferromagnet in 158 of 184, missed measured ordered moments by 0.3 μB on average, and gave an order to 10 of 11 that really have none. Its competing phases and elements may have used any of our builds. Put on one zero, their energies agreed within 0.13 meV per atom in nine of ten, but about one magnetic run in fifty ended in another state."}, "notes": ["The moments are spins alone, and a site's is that within a sphere whose radius is about 0.4 of its atom's shortest bond.", "In our tests on oxides of divalent Mn or Ni, the gap in r²SCAN with a U was mostly too narrow, by up to 1.8 eV."], "caution": "Some of these results are doubtful; see the notes after them.", "structure": {"cell": {"a": 4.625, "c": 9.12}, "sites": [["Mg", "2a", 0, 0, 0], ["Zn", "4d", 0, 0.5, 0.25], ["Mn", "2b", 0, 0, 0.5], ["O", "8i", 0.2415, 0.2415, 0.1275]], "relaxed_in": "r²SCAN+U (U = 1.7 eV on Mn)", "starting_structure": "a calculated one from the Alexandria database"}, "values": {"magnetic_order": "antiferromagnetic", "kind_of_order_is_decided_in_this_method": true, "net_moment_μB_per_formula_unit": 0.0, "site_moments_μB": {"Mn": [4.04, -4.04], "O": [0.04, -0.04]}, "list_of_orders": [{"order": "the ground state's order (spins opposed in all of the Mn–Mn pairs at 4.62 Å and half at 5.61 Å)", "energy_meV_per_magnetic_atom": -2.1}, {"order": "spins opposed in half of the Mn–Mn pairs at 4.62 Å and half at 5.61 Å", "energy_meV_per_magnetic_atom": -0.4}, {"order": "parallel spins", "energy_meV_per_magnetic_atom": 0}, {"order": "spins opposed in none of the Mn–Mn pairs at 4.62 Å and all at 5.61 Å", "energy_meV_per_magnetic_atom": 2.4}]}, "ground_state": {"method": "r²SCAN+U", "program": "dft", "energy_above_hull_meV_per_atom": 50}, "notes_on_the_results": {"notes": ["By their coarse meshes of k-points, the list's energies can be several meV off.", "Spins are opposed in all of the Mn–Mn pairs at 4.62 Å and in half at 5.61 Å. The spins form alternating (110) layers, 3.3 Å apart.", "This is the lowest state found from four collinear starts. The list's distances and energies, per Mn, are from rougher runs with fewer k-points, on the structure relaxed from parallel spins. With the full k-points, and relaxed only where that promised a gain, this state lies 2.1 meV per Mn below parallel spins. Relaxing this order promised next to no gain, so its structure is the one to which the parallel start relaxed."]}}